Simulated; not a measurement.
{"formula": "Tl2PbI2Cl2", "space_group": "I4/mmm", "property": "relaxed structure and formation energy", "method": {"name": "r²SCAN+rVV10", "program": "dft", "known_error": "On layered crystals in our tests, it missed measured formation enthalpies by 0.08 eV per atom and volumes by 1.9% on average. Its competing phases and elements may have used any of our builds. Put on one zero, their energies agreed within 0.13 meV per atom in nine of ten, but about one magnetic run in fifty ended in another state."}, "notes": ["A learned potential took the relaxation's first steps, and DFT finished it. No distortion of lower symmetry was looked for, except any that an order of spins or orbitals brings, so the crystal may be unstable against one.", "The values with spin–orbit coupling rest on a further run, with no atom moved. All the others leave it out. In our tests on four compounds of Pb, formation energies lay 0.12 eV per atom below measured enthalpies on average without the coupling, and 0.03 below with it.", "The hull is built from a list of measured and predicted phases of these elements, in the same method. Most of those were relaxed by a learned potential and then loosely by DFT, which in a few left the potential's cell as it was.", "Without spin–orbit coupling, which lowers free atoms of Tl, Pb, Bi and Po, the cohesive energy is too high.", "The formation energy is relative to hcp Tl, fcc Pb, solid I₂ and Cl₂ molecules.", "Our list of phases has no other structure of this formula, so none was compared.", "Without spin–orbit coupling, the gap in r²SCAN+rVV10 of a halide of Tl or Pb is typically about 10% too narrow.", "With spin–orbit coupling a gap in r²SCAN+rVV10 is usually too narrow, so it needn't be nearer the real one than the gap without."], "structure": {"cell": {"a": 5.515, "c": 17.572}, "sites": [["Tl", "4e", 0, 0, 0.3695], ["Pb", "2a", 0, 0, 0], ["I", "4e", 0, 0, 0.1804], ["Cl", "4c", 0, 0.5, 0]], "relaxed_in": "r²SCAN+rVV10", "before_relaxation": {"source": "a calculated one from the Open Quantum Materials Database", "space_group": "I4/mmm", "cell": {"a": 5.635, "c": 17.899}, "sites": [["Tl", "4e", 0, 0, 0.367], ["Pb", "2a", 0, 0, 0], ["I", "4e", 0, 0, 0.1794], ["Cl", "4c", 0, 0.5, 0]]}}, "values": {"formation_energy_eV_per_atom": -0.963, "energy_above_hull_meV_per_atom": 81, "cohesive_energy_eV_per_atom": 2.87, "band_gap_eV": 2.65, "gap_is_direct": true, "least_direct_gap_eV": 2.65, "density_g_per_cm3": 5.85, "volume_Å3_per_atom": 38.17, "magnetic_order": "none", "formation_energy_with_spin_orbit_eV_per_atom": -0.869, "band_gap_with_spin_orbit_eV": 1.71, "least_direct_gap_with_spin_orbit_eV": 1.71, "dimensions_of_bonding": 2, "is_polar": false, "nearest_neighbours_Å": {"Pb–Cl": 2.76, "Pb–I": 3.17, "Tl–I": 3.32}, "neighbours": {"Tl": "1 I at 3.32 Å [4 more I at 4.00 Å]", "Pb": "4 Cl at 2.76 Å and 2 I at 3.17 Å [PbCl₄I₂ octahedron]", "I": "1 Pb at 3.17 Å and 1 Tl at 3.32 Å (Pb–I–Tl 180°)", "Cl": "2 Pb at 2.76 Å (180° apart)"}, "shortest_distances_of_other_pairs_Å": {"Tl–Cl": 3.59}, "lowest_mixture_of_other_formulas": [{"formula": "TlPb2Cl5", "space_group": "P2_1/c", "share_of_atoms": 0.457, "formation_energy_eV_per_atom": -1.416, "structure_is_from": "the Materials Project"}, {"formula": "Tl4PbI6", "space_group": "Pbam", "share_of_atoms": 0.314, "formation_energy_eV_per_atom": -0.736, "structure_is_from": "the Materials Project"}, {"formula": "TlI", "space_group": "Cmcm", "share_of_atoms": 0.229, "formation_energy_eV_per_atom": -0.724, "structure_is_from": "the Materials Project"}], "energy_above_that_mixture_meV_per_atom": 81}, "notes_on_the_results": {"notes": ["Through its 2 I and 4 Cl, Pb shares corners with 4 Pb (Pb–Cl–Pb 180°). That count leaves out Tl.", "The strongest bonds, judged by their lengths, form layers, and the shortest contact between those is Tl–Cl at 3.59 Å.", "No moments survive from a start with parallel spins.", "The band gap is direct, at the zone-boundary point k = (0.5, 0.5, 0). Here k is in the reciprocal axes of the conventional cell."]}, "run_times": {"relaxation_and_ground_state": ["The learned potential PET-MAD, first guess at the structure, which DFT may not use (7 atoms): 8 s on 4 vCPUs (Intel Xeon).", "r²SCAN+rVV10 single point, 2 runs (7 atoms, 32 k-points): 6 s and 12 s (spin-polarised) on 4 vCPUs (Intel Xeon).", "r²SCAN+rVV10 relaxation (7 atoms, 32 k-points, 6 steps): 19 s on 4 vCPUs (Intel Xeon).", "r²SCAN+rVV10 relaxation (7 atoms, 147 k-points, 5 steps): 14 s on 16 vCPUs (Intel Xeon).", "r²SCAN+rVV10 single point with band energies, 4 runs (7 atoms, 32 k-points): from 4 s (bands at 7 k-points) to 19 s (bands at 51 k-points) on 4 vCPUs (Intel Xeon), summing to 45 s.", "r²SCAN+rVV10+SOC single point with band energies, 2 runs (7 atoms, 32 k-points): 9 s (bands at 9 k-points) and 13 s (with a search for the band edges over many further k-points) on 16 vCPUs (Intel Xeon).", "Together these used 16 vCPU-minutes."]}}